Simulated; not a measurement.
{"formula": "Y3Au3Sb4", "space_group": "I-43d", "property": "Raman spectrum", "method": {"name": "harmonic modes at Γ, from force constants, Born charges and Raman tensors by perturbation theory in r²SCAN, with Placzek's formula for a powder's areas at 532 nm and 300 K, off resonance", "program": "The DFT code, with our own scripts for the modes, their symmetries and their areas", "known_error": "In our tests on 40 insulators, half of 110 measured Raman lines were met within 1.4%, and nine in ten within 7%; the line of largest area was the one that is measured strongest in 8 of 10 crystals (whose spectra we took from memory), and no efficiency was set against a measured one."}, "notes": ["Strongest means of largest area. Widths aren't calculated, and a narrow line may stand taller.", "Only a few kinds of bond are examined in naming a mode's motion, so it may also stretch others.", "Polar modes are given at their transverse frequencies, with only the Raman area that is scattered within about 15 cm⁻¹ of those. Their longitudinal and oblique waves scatter at other frequencies, and are left out of the lines, the total and the shares.", "Stability away from Γ wasn't calculated.", "The values leave out spin–orbit coupling."], "caution": "Some of these results are doubtful; see the notes after them.", "values": {"lines_allowed_by_symmetry": 13, "strongest_line_cm-1": 147, "strongest_line_percent_of_area": 28, "strongest_line_efficiency_1e-9_per_cm_per_sr": 34000, "total_efficiency_1e-9_per_cm_per_sr": 120000, "lines": [{"frequency_cm-1": 52, "symmetry": "T2", "area_percent_of_strongest": "<1", "kinetic_energy_and_motion": "Au 68%, Y 19%"}, {"frequency_cm-1": 60, "symmetry": "T2", "area_percent_of_strongest": 2, "kinetic_energy_and_motion": "Au 67%, Sb 29%"}, {"frequency_cm-1": 69, "symmetry": "E", "area_percent_of_strongest": 24, "kinetic_energy_and_motion": "Au 63%, Sb 36%"}, {"frequency_cm-1": 93, "symmetry": "E", "area_percent_of_strongest": "<1", "kinetic_energy_and_motion": "Y 92%"}, {"frequency_cm-1": 95, "symmetry": "A1", "area_percent_of_strongest": 78, "kinetic_energy_and_motion": "Sb 100%"}, {"frequency_cm-1": 108, "symmetry": "T2", "area_percent_of_strongest": 31, "kinetic_energy_and_motion": "Sb 62%, Au 27%"}, {"frequency_cm-1": 114, "symmetry": "T2", "area_percent_of_strongest": 7, "kinetic_energy_and_motion": "Y 79%"}, {"frequency_cm-1": 133, "symmetry": "T2", "area_percent_of_strongest": 11, "kinetic_energy_and_motion": "Y 53%, Sb 29%, Au 18%"}, {"frequency_cm-1": 135, "symmetry": "T2", "area_percent_of_strongest": 55, "kinetic_energy_and_motion": "Y 60%, Sb 38%"}, {"frequency_cm-1": 147, "symmetry": "E", "area_percent_of_strongest": 100, "kinetic_energy_and_motion": "Sb 95%; stretches Au–Sb"}, {"frequency_cm-1": 147, "symmetry": "T2", "area_percent_of_strongest": 35, "kinetic_energy_and_motion": "Y 35%, Sb 35%, Au 30%; stretches Au–Sb"}, {"frequency_cm-1": 168, "symmetry": "T2", "area_percent_of_strongest": 9, "kinetic_energy_and_motion": "Sb 47%, Au 35%, Y 19%; stretches Au–Sb"}, {"frequency_cm-1": 172, "symmetry": "E", "area_percent_of_strongest": "<1", "kinetic_energy_and_motion": "Sb 62%, Au 37%; stretches Au–Sb"}], "optical_modes_by_where_symmetry_allows_them": {"Raman": "A1 + 4E", "Raman and infrared": "8T2", "neither Raman nor infrared": "3A2 + 7T1"}, "mean_electronic_permittivity": 22.62}, "structure": {"cell": {"a": 9.908}, "sites": [["Y", "12a", 0.375, 0, 0.25], ["Au", "12b", 0.875, 0, 0.25], ["Sb", "16c", 0.0867, 0.0867, 0.0867]], "relaxed_in": "r²SCAN", "starting_structure": "a measured one from the Crystallography Open Database"}, "ground_state": {"method": "r²SCAN", "program": "dft", "energy_above_hull_meV_per_atom": 0, "magnetic_order": "none"}, "notes_on_the_results": {"notes": ["The line at 95 cm⁻¹ is 78% as strong as the strongest, so the calculation's error could make them change places.", "A spectrum might not resolve the strongest and the line at 146.9 cm⁻¹. As one line, they would have an efficiency of 46488 × 10⁻⁹ per cm and steradian, but only vibrations that symmetry makes equal count as one line here.", "With a least direct gap of only 0.89 eV in r²SCAN, the Raman strengths are rough, and in our test a gap of 1.2 eV gave ZnO the wrong strongest line. They grow fast as a gap narrows, so any error in the gap shows in them, and a laser of 2.33 eV that is near the real gap, or above it, gives other strengths, by resonance.", "The remaining notes are on the crystal's structure and ground state.", "Without spin–orbit coupling, a narrow gap in r²SCAN of a compound of Sb, Te, Hg or Tl can be too wide as well as too narrow."]}, "run_times": {"this_property": ["r²SCAN DFPT Γ-point phonons, permittivity and Born charges with their ground state (20 atoms, 4×4×4 k-mesh, further k-points of its own for the field's response): 4.9 min on 16 vCPUs (AMD EPYC).", "r²SCAN DFPT Raman tensors and χ⁽²⁾ with their ground state (20 atoms, 3×3×3 k-mesh, 5×5×5 k-mesh for the density and further k-points of its own for the field's response): 7.3 min on 16 vCPUs (Intel Xeon).", "Together these used 3.3 vCPU-hours."]}}